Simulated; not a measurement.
{"formula": "MnNi2AgN", "space_group": "P4/mmm", "property": "plasma frequency and Fermi velocity", "method": {"name": "r²SCAN", "program": "The DFT code and BoltzTraP2 26.3.1", "known_error": "In our tests on 28 metals, its plasma frequencies missed the measured ones by 13% in the median and were mostly too high, most of all in the magnets Fe and FeSn, at 1.7 and 2.6 times the measured."}, "notes": ["BoltzTraP2 interpolated the bands from 1080 irreducible k-points. The sums over the Fermi surface are at 300 K, without spin–orbit coupling. The plasma frequency is Drude's, unscreened. All electrons are taken to have one mean free path λ, which isn't calculated. Correlations that make electrons heavier are left out.", "These are the figures of the magnetic order that is given, and can change much with that order.", "The remaining notes are on the crystal's structure and ground state.", "r²SCAN can give a metal moments that are too large, or that the real one lacks, and can choose the wrong order."], "values": {"plasma_frequency_eV": 2.2, "rms_fermi_velocity_1e5_m_per_s": 2.61, "resistivity_times_mean_free_path_1e-16_ohm_m2": 30.2, "lowest_plasma_frequency_eV": 2.01, "highest_plasma_frequency_eV": 2.29, "resistivity_times_mean_free_path_along_best_axis_1e-16_ohm_m2": 27.4, "resistivity_times_mean_free_path_along_worst_axis_1e-16_ohm_m2": 38.1}, "structure": {"cell": {"a": 3.849, "c": 3.894}, "sites": [["Mn", "1a", 0, 0, 0], ["Ni", "2e", 0, 0.5, 0.5], ["Ag", "1c", 0.5, 0.5, 0], ["N", "1b", 0, 0, 0.5]], "relaxed_in": "r²SCAN", "starting_structure": "a calculated one from the Alexandria database"}, "ground_state": {"method": "r²SCAN", "program": "dft", "energy_above_hull_meV_per_atom": 74, "magnetic_order": "antiferromagnetic"}, "notes_on_the_results": {"notes": ["The plasma frequency is 2.29 eV in the ab plane and 2.01 along c, with a root mean square of 2.20. On their own k-mesh, these sums have 0.31 states per eV and atom at the Fermi level.", "The resistivity times λ is 27.4 × 10⁻¹⁶ Ω m² in the ab plane and 38.1 along c, with a harmonic mean of 30.2."]}, "run_times": {"this_property": ["r²SCAN single point with band energies, 8 runs (10 atoms, 784 k-points, spin-polarised): from 13 s (bands at 180 k-points) to 26 s (bands at 320 k-points) on 16 vCPUs (AMD EPYC), summing to 2.7 min.", "BoltzTraP2, band interpolation and Boltzmann transport, 4 runs (10 atoms, 12 bands): from 4 s (74 irreducible k-points) to 10 s (1,080 irreducible k-points) on 4 vCPUs (AMD EPYC), summing to 23 s.", "Together these used 45 vCPU-minutes."]}}